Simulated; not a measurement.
{"formula": "Ba2B6O9(OH)4", "space_group": "P2_1", "property": "the gap in a hybrid whose exact exchange follows the crystal's screening at every distance", "method": {"name": "a range-separated dielectric-dependent hybrid, starting from the crystal as relaxed in r²SCAN", "program": "dft", "run_in": "DD-RSH-CAM with spin–orbit coupling", "in_general": "DD-RSH-CAM (Chen et al., 2018, Phys. Rev. Materials 2, 073803) has full exact exchange at short range, and at long range a share 1/ε∞, by r²SCAN. Elements beyond Ni bring spin–orbit coupling, except beside some lanthanides. Zero-point motion is omitted. On 37 semiconductors without O or Cu, at measured cells, its mean error was 0.16 eV, and plain HSE06's 0.22. Many oxides' gaps are 0.5 to 1 eV too wide. The DFT code gives the permittivity, the screening and the levels. Our own scripts fit the range, and find the band edges, taking levels between the k-mesh's points from a like hybrid of shorter range."}, "notes": ["The DFT code calculated the crystal as relaxed in r²SCAN, with no atom moved, and made its orbitals self-consistent in the dielectric-dependent hybrid DD-RSH-CAM. Here its share of exact exchange falls from 100% at short range to 36.4% at long range, and the rest is PBE's. The share is half way down when two electrons are 0.33 Å apart."], "structure": {"cell": {"a": 6.837, "b": 8.721, "c": 8.474, "beta": 100.68}, "sites": [["Ba", "2a", 0.1952, 0, 0.2822], ["Ba", "2a", 0.2458, 0.1397, 0.7638], ["H", "2a", 0.184, 0.8017, 0.6051], ["H", "2a", 0.3228, 0.5477, 0.7381], ["H", "2a", 0.3789, 0.8387, 0.0062], ["H", "2a", 0.4416, 0.2692, 0.2095], ["B", "2a", 0.0721, 0.3544, 0.0574], ["B", "2a", 0.0955, 0.3638, 0.3667], ["B", "2a", 0.1403, 0.6344, 0.0527], ["B", "2a", 0.355, 0.5699, 0.4089], ["B", "2a", 0.367, 0.463, 0.9636], ["B", "2a", 0.4577, 0.2935, 0.4526], ["O", "2a", 0.0083, 0.5158, 0.0344], ["O", "2a", 0.0375, 0.2944, 0.2075], ["O", "2a", 0.063, 0.7747, 0.0794], ["O", "2a", 0.0823, 0.8736, 0.5573], ["O", "2a", 0.162, 0.5273, 0.3614], ["O", "2a", 0.2507, 0.2705, 0.4657], ["O", "2a", 0.2669, 0.465, 0.7924], ["O", "2a", 0.2802, 0.337, 0.039], ["O", "2a", 0.3351, 0.6137, 0.0411], ["O", "2a", 0.4087, 0.7232, 0.4078], ["O", "2a", 0.4171, 0.9459, 0.0173], ["O", "2a", 0.4879, 0.721, 0.6908], ["O", "2a", 0.4973, 0.962, 0.5481]], "relaxed_in": "r²SCAN", "starting_structure": "a measured one from the Crystallography Open Database"}, "values": {"band_gap_by_DD-RSH-CAM_in_eV": 9.69, "excess_of_the_least_direct_gap_over_the_band_gap_by_DD-RSH-CAM_in_eV": 0, "electronic_permittivity_by_r²SCAN": 2.74, "inverse_range_of_the_screening_in_Å⁻¹": 1.44}, "notes_on_the_results": {"notes": ["The share at long range is the inverse of the electronic permittivity, which by perturbation theory in r²SCAN is 2.74, the mean of the principal values 2.66, 2.76 and 2.81.", "The inverse range, μ = 1.44 Å⁻¹, is fitted to the screening, as calculated at 2066 wavevectors in the random-phase approximation on r²SCAN's bands.", "Band gap in DD-RSH-CAM, with spin–orbit coupling: 9.69 eV, direct, at Γ. Without the coupling the band gap is 9.70 eV."]}, "run_times": {"this_calculation": ["r²SCAN DFPT permittivity and Born charges with their ground state (50 atoms, 24 k-points, further k-points of its own for the field's response): 82 s on 16 vCPUs (Intel Xeon).", "RPA@r²SCAN dielectric matrix at one q-point with its ground state (50 atoms, 2 k-points, 2,071 empty bands, 150 eV screening cutoff): 81 s on 16 vCPUs (AMD EPYC).", "DD-RSH-CAM single point (50 atoms, 12 k-points): 1.9 min on 16 vCPUs (AMD EPYC).", "DD-RSH-CAM's screened stand-in single point with band energies (50 atoms, 12 k-points, bands at 7 k-points): 4.0 min on 16 vCPUs (AMD EPYC).", "r²SCAN+SOC single point with band energies (50 atoms, 12 k-points, with a search for the band edges over many further k-points): 38 s on 16 vCPUs (AMD EPYC).", "DD-RSH-CAM+SOC single point (50 atoms, 12 k-points): 37 min on 32 vCPUs (AMD EPYC).", "Together these used 22 vCPU-hours."]}}